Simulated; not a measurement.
{"formula": "Ba2MgWO6", "space_group": "Fm-3m", "property": "point defect", "of": {"defect": "W on Mg's site"}, "method": {"name": "HSE06 supercell at one k-point, with the atoms held where r²SCAN left them after a search in PBEsol, and corrected for its size", "program": "VASP 6.6.1, with our DFT code for the band gap and the permittivities, and pydefect 0.10.1 for the correction", "known_error": "This sort of defect wasn't checked systematically, but donors' levels deeper than 0.1 eV were 0.3 eV from measured ones on average, and anion vacancies' 0.5 eV."}, "notes": ["Where W has a partly filled d or f shell, its levels are less sure, since its structures and spins come from semilocal functionals, and a hybrid too can misplace such a shell.", "Each charge's spin was chosen at a k-point that splits degenerate levels, and in PBEsol unless another came close there, so a higher one may be the true one. Only the nearest neighbours are listed, so longer bonds may be left out.", "In such a compound of W, HSE06's gap may be too wide as well as too narrow, and the levels' depths err with it.", "The remaining notes are on the crystal's structure and ground state.", "In a wide-gap oxide of Ti, V, Nb, Ta, Mo or W, the gap in r²SCAN is typically 0 to 15% below the measured edge of absorption, by our tests."], "values": {"host_band_gap_eV": 4.32, "stable_charges": null, "transition_levels": [{"charges": "+4/+3", "above_valence_band_eV": 3.4, "below_conduction_band_eV": 0.92}, {"charges": "+3/+1", "above_valence_band_eV": 3.55, "below_conduction_band_eV": 0.77}, {"charges": "+1/-2", "above_valence_band_eV": null, "below_conduction_band_eV": null}]}, "structure": {"cell": {"a": 8.113}, "sites": [["Ba", "8c", 0.25, 0.25, 0.25], ["Mg", "4a", 0, 0, 0], ["W", "4b", 0.5, 0.5, 0.5], ["O", "24e", 0.262, 0, 0]], "relaxed_in": "r²SCAN", "starting_structure": "a measured one from the Crystallography Open Database"}, "ground_state": {"method": "r²SCAN", "program": "our DFT code", "energy_above_hull_meV_per_atom": 0, "magnetic_order": "none"}, "notes_on_the_results": {"notes": ["Charges from +4 to −2 were calculated, in a supercell of 60 atoms whose images lie 9.9 Å apart. There, at one mean-value k-point, away from Γ, VASP relaxed 25 defect structures with PBEsol, and then, with r²SCAN, the best at each charge that the defect held. A relaxation stops, often at its first step in the second functional, once it is predicted to gain under 4 meV more in the first or 8 meV in the second, and that gain is counted. One that runs out of steps may have up to 50 meV left. The size correction (after Kumagai and Oba) uses a static permittivity of 21.", "VASP then ran HSE06 on seven of the defect's structures and on the perfect cell, with the atoms held. Those are the states that were stable in r²SCAN or might become so, with any other spin that lay lowest in PBEsol but that neither of the two could hold, and the hybrid hasn't tested any other charge. The valence-band top is the perfect cell's highest level, moved by r²SCAN's step from its k-point to the true top, and the gap of 4.3 eV is HSE06's by our DFT code. These values leave out spin–orbit coupling, which narrows the ground state's gap by 0.03 eV.", "The study in r²SCAN has these doubts. The closed shell at a charge of 0 came out unstable beside a stable open one, from whose structure it wasn't started. So a lower form or spin of it may have been missed, and its energy and levels aren't settled. By this method an electron also traps itself in the perfect crystal, by 0.35 eV, so no more than the rest of its depth binds it to the defect. A charge of −1 may be stable too, since there is only a bound on its energy. The hybrid ran only on its structures, so a level beside a charge of 0 isn't settled here either.", "As the Fermi level rises through the gap, the defect's charge seems to go from +4 to +3, then +1, then −2. (+4/+3) lies 3.40 eV above the valence-band top and 0.92 eV below the conduction-band bottom. (+3/+1) lies 3.55 eV above the valence-band top and 0.77 eV below the conduction-band bottom. It takes more than one electron at once, but there the charge +2 lies 0.06 eV higher, so near that a negative U isn't shown. (+1/−2) isn't settled: at a charge of 0, a further electron may well be held like the one before it, but this method can't show by how much. The charge of +1 may not be stable at all, since the state at a charge of −1 may lie lower. The charge of −2 may not be stable at all, since the state at a charge of 0 may lie lower.", "Counting from the valence-band top, the study from r²SCAN's energies, in the same gap, has (+4/+3) at 3.36 eV; (+3/+1) at 3.62 eV; (+1/−2) unsettled at 3.89 eV. That study's energy at a charge of +3 isn't plain r²SCAN's, whose self-interaction tends to spread a carrier. The trapped electron's energy is taken from its orbital, as calculated in the same structure without that carrier. Not all of that study's levels are settled.", "At a charge of +4, it has 6 O at 1.93 Å, where Mg had 6 O at 2.13 Å. At a charge of +3, with one unpaired electron and 73% of the atoms' spin on one W, it has 6 O at 1.91 to 2.02 Å, where Mg had 6 O at 2.13 Å. At a charge of +1, with three unpaired electrons and 67% of the atoms' spin on one W, it has 6 O at 2.05 Å, where Mg had 6 O at 2.13 Å. At a charge of −2, it has 6 O at 2.05 Å, where Mg had 6 O at 2.13 Å.", "With self-interaction taken out, the study in r²SCAN traps an electron 0.96 eV from the conduction-band bottom, at a charge of +3. Methods can differ by half an eV or more on such a carrier, even on one structure.", "These further numbers aren't settled. By HSE06's own states, at +4, +3, +2, +1, 0 and −2, (+1/−2) lies 0.28 eV below the conduction-band bottom, and (+1/0) lies 0.17 eV inside the conduction band."]}, "run_times": {"this_property": ["Our DFT code, HSE06 single point (10 atoms, 4×4×4 k-mesh): 11 s on 16 vCPUs (AMD EPYC).", "Our DFT code, r²SCAN single point with band energies (10 atoms, 5×5×5 k-mesh, bands at 4 k-points): 7 s on 4 vCPUs (Intel Xeon Platinum 8488C).", "Our DFT code, r²SCAN DFPT Γ-point phonons, permittivity and Born charges with their ground state (10 atoms, 4×4×4 k-mesh, further k-points of its own for the field's response): 27 s on 4 vCPUs (AMD EPYC).", "pydefect, finite-size charge corrections, 39 runs: 2 to 3 s each on 4 vCPUs (AMD EPYC), summing to 1.7 min.", "Its runs, timed or not, include those on the perfect crystal, and the semilocal search for the defect's structures."]}}